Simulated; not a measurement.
{"step": "Al(CH3)3* → Al(CH3)2* + CH3*", "covered_by": "Al*, 16 in the cell, or 14.3 a nm²", "face": "Mo(110)", "about": "Part of a network of reactions for the thermal atomic layer deposition of Mo on itself. The slab was cut from the crystal at rev-vdW-DF2's lattice (a = 3.149 Å), and is 6.7 Å thick, with its lowest 50% of atoms held. In rev-vdW-DF2's tests of this slab with Cl, CO and an adatom, a finer k-mesh than the energies' moved an energy of adsorption by up to 0.03 eV (1.5%), a wider cell (where the site was the same) by 0.02 eV (0.8%), and more held layers by 0.02 eV (0.9%), where the percentages are of those energies' mean size. ", "method": "Plane-wave PAW DFT in our DFT code. rev-vdW-DF2 made the structures and vibrations, from starts that learned potentials proposed, and r²SCAN+rVV10, optB88-vdW and RPBE are single points on those structures. optB88-vdW is close kin to rev-vdW-DF2, so their agreement shows little. RPBE has no dispersion, so it binds large fragments too weakly, to the slab and to each other. A star marks what is adsorbed. Energies are electronic, with no zero-point energy unless they say so. PET-MAD ran with D3 dispersion. The slab is Mo64, with its lowest 32 atoms held, in a cell of 1.12 nm² by 27.5 Å, with a dipole correction. Its k-mesh is 2×2 shifted for structures and 3×3 for energies, which are extrapolated from a Gaussian smearing of 0.2 eV. Each energy had a search for lower electronic states. rev-vdW-DF2's also tested for a magnet, and the other methods have spin only where it found one. In a bond or a structure the slab's atoms are marked (s) and the layer's (l), and z is from the slab's highest atom under the layer alone. Atoms count as bonded within 1.22 times the sum of their covalent radii plus 0.1 Å, and hollows of different stacking aren't told apart. Wavenumbers are with the slab held still, so by the reduced mass the stretch of a bond to one of its atoms is too low, by up to about half where that atom is much the lighter. The layer is held still too, so the stretch of a heavy atom's bond to one of its light atoms can be several times too low. The layer serves as the surface. Its atoms stay near their places in the lowest arrangement found in which all touch the slab, and none of the slab's moves by over about 1.8 Å. Each energy is taken against that layer alone. Whatever the equation names is added to the whole layer. Whether such a layer would form, or last at a process's temperature, isn't tested here. Each reactant and product is at its lowest found, in a cell of its own with the whole layer.", "the_layer_alone_in_rev-vdW-DF2": {"copies_by_their_bonds": {"Al to 3 Mo": 16}, "contacts_of_bonding_length_between_copies": {"Al–Al": 48}}, "search": "The learned potential PET-MAD began 18 scans and 40 guesses with the bonds half made, and refined the lowest. DFT tried 3 of its lowest paths, and a lower one may exist. Moves between sites are taken to be faster than the step.", "known_errors": ["Against 15 barriers of small molecules on Ru, Rh, Ir and NiAl, derived from measurements (three are those of functionals that match molecular beams, one of them RPBE), the mean absolute error was 0.41 eV (46% of the mean size) in rev-vdW-DF2, 0.50 (55%) in r²SCAN+rVV10, 0.35 (39%) in optB88-vdW and 0.16 (18%) in RPBE. On average rev-vdW-DF2 put the 7 from the gas 0.56 eV (77%) too low, the 5 splittings on the surface 0.29 eV (31%) too low and the 3 recombinations 0.28 eV (22%) too high. In rev-vdW-DF2, 29 differences between them of over 0.2 eV (0.87 on average) were 58% off, and 86% had the right sign. So rev-vdW-DF2 missed our pass mark (0.2 eV and 25%, with differences under 50% off and 85% right in sign). RPBE met it. Trends between faces are barely tested. No measured case had a halogen, a precursor or a large ligand, or was on Mo or a silicide.", "In all 26 whole reactions that were checked against tabulated enthalpies (of metal halides, carbonyls and RuO₄), all four methods put the way from the gaseous precursor to the film too far uphill, by a mean 1.6 to 1.9 eV a molecule (47% to 57% of the mean size). Their spread doesn't show this error, and how it's shared among the steps is unknown.", "That check is of clean faces. Among spectators only two values were checked, water's binding among O on Ru and CO's barrier to burning among O on Rh (with 0.44 of a layer, against the measured 0.5), and the mean absolute error was 0.18 eV (20% of the mean size) in rev-vdW-DF2, 0.33 (37%) in r²SCAN+rVV10, 0.18 (21%) in optB88-vdW and 0.27 (30%) in RPBE. These are too few for a pass.", "A lower arrangement may exist. A fragment that is no step's reactant has seldom had such a start.", "Of 161 random states and tops on covered faces, a search twice as long from another seed found one lower by over 0.1 eV for 29 (18%), by 1.12 eV at most, and only a higher one for 25. It found one for 1 of the 2 that had none.", "In 14 random cases with no spin in the narrower cells, VASP's r²SCAN+rVV10 gave the saddles' heights over their two ends within 0.008 eV of this program's on average (1.0% of their mean size), and 0.04 eV at worst."], "outcome": "On the lowest proposed path DFT found no saddle, and its start relaxed straight to the products. The top is no stationary point: DFT relaxed it with its reacting coordinates held where PET-MAD's path was highest, and with springs on any other bond within the adsorbate that was about to part. Its distances from the slab were held too, as a first relaxation slid away from that point or was otherwise unsound.", "in_rev-vdW-DF2": {"apart": {"Al(CH3)3*": "Al to 3 Al"}, "along_the_path": {"top": {"eV_against_the_top_on_the_structures_mesh": 0.0, "parting_Al1–C10_Å": 2.5, "bonded": "Al to 3 Al; C to 1 Al"}, "after": {"eV_against_the_top_on_the_structures_mesh": -0.28, "parting_Al1–C10_Å": 4.28, "bonded": "Al to 2 Al; C to 1 Al"}}, "at_the_top": {"bonds_to_the_slab_Å": {"Al1–Al(l)": [2.67, 3.01, 3.13], "C10–Al(l)": [2.05]}, "own_bonds_Å": {"Al1–C2": 1.97, "Al1–C6": 1.97, "Al1–C10": 2.5}, "bader_charge_e": -0.42, "bader_charges_e": {"Al1": 1.85, "C2": -0.71, "C6": -0.73, "C10": -0.81}, "work_function_eV": {"the_layer_alone": 4.59, "with_it": 4.33}, "wavenumbers_cm-1": "8 32 74 97 110 125 138 151 165 173 218 224 416 529 552 584 599 626 658 662 707 1170 1175 1189 1363 1388 1390 1394 1399 1421 2821 2911 2912 2913 2984 2986 2991 2993 3009", "structure_Å": "Al1 0.00 0.00 4.66; C2 1.68 -0.31 5.65; H3 1.94 -1.38 5.57; H4 1.59 -0.06 6.72; H5 2.52 0.26 5.22; C6 -1.74 -0.27 5.56; H7 -2.58 0.30 5.13; H8 -2.02 -1.33 5.54; H9 -1.64 0.03 6.62; C10 -0.16 2.47 4.38; H11 -1.17 2.39 4.80; H12 0.57 2.03 5.09; H13 0.12 3.54 4.46; Al(l) 0.04 2.13 2.37; Al(l) 0.95 -0.45 2.21; Al(l) -1.73 -0.52 2.26"}}, "notes": ["On the clean face's lowest proposed path DFT found no saddle, as it only falls towards the products, so there is no top to compare.", "Where a top lies below the reactants or the products, the barrier is only the rise to the higher of those.", "In RPBE the reactant lies above the free molecule at this structure, so barriers and rates from that state mean little there."], "doubts": ["Some of these results are doubtful; see the notes after them."], "notes_on_the_results": {"doubts": ["In rev-vdW-DF2 1 of 5 starts of Al(CH3)3* didn't stay as they were. The lowest of those became Al(CH3)2* + CH3*, 0.47 eV below the given state, which may be short-lived.", "In rev-vdW-DF2 3 of 5 starts of Al(CH3)3* on the clean face didn't stay as they were. The lowest of those became Al(CH3)* + 2 CH3*, 1.31 eV below the given state, which may be short-lived.", "Another path has a saddle in rev-vdW-DF2, at +0.31 eV from this top."]}, "run_times": ["a search for a fragment's layers with the learned potential PET-MAD (82 atoms): 610 s on 16 vCPUs (AMD EPYC).", "anneals by molecular dynamics, and relaxations with a learned potential, and not DFT (80 atoms): 119 s on one shared H100.", "relaxations with a learned potential, and not DFT (80 atoms): 1 s on one shared H100.", "rev-vdW-DF2 relaxation of a slab in our DFT code, 2 runs (80 atoms): 33 to 48 s each on 16 vCPUs (AMD EPYC).", "rev-vdW-DF2 single point on a slab in our DFT code, with a search for lower electronic states, 4 runs (80 to 93 atoms): 63 to 900 s each on 16 vCPUs (AMD EPYC, Intel Xeon).", "a search for a fragment's poses with the learned potential PET-MAD (93 atoms): 696 s on 16 vCPUs (AMD EPYC).", "a search for a step's saddles with the learned potential PET-MAD (93 atoms): 808 s on 16 vCPUs (Intel Xeon).", "rev-vdW-DF2 search for a saddle and its ends in our DFT code, with the learned potential PET-MAD choosing the steps, 2 runs (93 atoms): 691 to 1,976 s each on 16 vCPUs (AMD EPYC).", "r²SCAN+rVV10 single point on a slab in our DFT code, with a search for lower electronic states, 2 runs (80 to 93 atoms): 371 to 388 s each on 16 vCPUs (Intel Xeon).", "optB88-vdW single point on a slab in our DFT code, with a search for lower electronic states, 2 runs (80 to 93 atoms): 86 to 149 s each on 16 vCPUs (AMD EPYC, Intel Xeon).", "RPBE single point on a slab in our DFT code, with a search for lower electronic states, 2 runs (80 to 93 atoms): 42 to 141 s each on 16 vCPUs (AMD EPYC, Intel Xeon).", "rev-vdW-DF2 relaxation of a held top in our DFT code, with the learned potential PET-MAD choosing the steps (93 atoms): 178 s on 16 vCPUs (Intel Xeon).", "rev-vdW-DF2 force constants of an adsorbate by finite differences in our DFT code, 3 runs (93 atoms): 354 to 1,162 s each on 16 vCPUs (AMD EPYC, Intel Xeon)."]}